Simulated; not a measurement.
{"formula": "Pd7CuAs2", "space_group": "I4/mmm", "property": "plasma frequency and Fermi velocity", "method": {"name": "r²SCAN", "program": "The DFT code and BoltzTraP2 26.3.1", "known_error": "In our tests on 28 metals, its plasma frequencies missed the measured ones by 13% in the median and were mostly too high, most of all in the magnets Fe and FeSn, at 1.7 and 2.6 times the measured."}, "notes": ["BoltzTraP2 interpolated the bands from 918 irreducible k-points. The sums over the Fermi surface are at 300 K, without spin–orbit coupling. The plasma frequency is Drude's, unscreened. All electrons are taken to have one mean free path λ, which isn't calculated. Correlations that make electrons heavier are left out."], "values": {"plasma_frequency_eV": 4.68, "rms_fermi_velocity_1e5_m_per_s": 5.85, "resistivity_times_mean_free_path_1e-16_ohm_m2": 14.6, "lowest_plasma_frequency_eV": 4.22, "highest_plasma_frequency_eV": 5.48, "resistivity_times_mean_free_path_along_best_axis_1e-16_ohm_m2": 11.1, "resistivity_times_mean_free_path_along_worst_axis_1e-16_ohm_m2": 17.2}, "structure": {"cell": {"a": 3.973, "c": 19.873}, "sites": [["Pd", "2a", 0, 0, 0], ["Pd", "4d", 0, 0.5, 0.25], ["Pd", "8g", 0, 0.5, 0.0952], ["Cu", "2b", 0, 0, 0.5], ["As", "4e", 0, 0, 0.1687]], "relaxed_in": "r²SCAN", "starting_structure": "a calculated one from the Alexandria database"}, "ground_state": {"method": "r²SCAN", "program": "dft", "energy_above_hull_meV_per_atom": 42, "magnetic_order": "none"}, "notes_on_the_results": {"notes": ["The plasma frequency is 4.22 eV in the ab plane and 5.48 along c, with a root mean square of 4.68. On their own k-mesh, these sums have 0.38 states per eV and atom at the Fermi level.", "The resistivity times λ is 17.2 × 10⁻¹⁶ Ω m² in the ab plane and 11.1 along c, with a harmonic mean of 14.6."]}, "run_times": {"this_property": ["r²SCAN single point with band energies (10 atoms, 288 k-points, bands at 65 k-points): 15 s on 4 vCPUs (AMD EPYC).", "r²SCAN single point with band energies, 6 runs (10 atoms, 288 k-points): from 11 s (bands at 157 k-points) to 27 s (bands at 918 k-points) on 16 vCPUs (AMD EPYC), summing to 1.8 min.", "BoltzTraP2, band interpolation and Boltzmann transport, 4 runs (10 atoms, 7 bands): from 6 s (65 irreducible k-points) to 13 s (918 irreducible k-points) on 4 vCPUs (AMD EPYC), summing to 38 s.", "Together these used 33 vCPU-minutes."]}}